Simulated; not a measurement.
{"formula": "RbBaZnF6", "space_group": "Imma", "property": "magnetic ordering temperature, exchange couplings and magnons", "method": {"name": "r²SCAN linear response, with a classical Monte Carlo", "program": "The DFT code and UppASD 6.0.2", "known_error": "Our tests had too few crystals with such spins to give its error."}, "notes": ["These values belong to the calculated collinear order, which may well not be the real one, and another order would have others.", "The spins are turned slightly, with all the electrons free to relax, and the energy is mapped on E = −Σ J e·e over pairs of unit vectors, so a positive J favours parallel spins.", "The response is on a k-mesh of 108 points, with 192 empty bands and a smearing of 0.05 eV.", "The Curie–Weiss temperature is much rougher than an ordering temperature, and can have the wrong sign where couplings compete.", "An element's sites are numbered as they come in the structure.", "The remaining notes are on the crystal's structure and ground state.", "By the formula's charges, its anions' p bands have holes, which r²SCAN tends to spread too far. A real crystal would probably trap those, on single anions or between two, and so have a wider gap.", "r²SCAN can choose the wrong magnetic order, or give one to a crystal that really has none."], "caution": "Some of these results are doubtful; see the notes after them.", "values": {"neel_temperature_K": null}, "structure": {"cell": {"a": 7.884, "b": 8.306, "c": 9.921}, "sites": [["Rb", "4e", 0, 0.25, 0.5833], ["Ba", "4a", 0, 0, 0], ["Zn", "4c", 0.25, 0.25, 0.25], ["F", "4e", 0, 0.25, 0.1769], ["F", "4e", 0, 0.25, 0.8555], ["F", "16j", 0.2041, 0.0907, 0.3783]], "relaxed_in": "r²SCAN", "starting_structure": "a calculated one from the Alexandria database"}, "ground_state": {"method": "r²SCAN", "program": "dft", "energy_above_hull_meV_per_atom": 36, "magnetic_order": "antiferromagnetic"}, "notes_on_the_results": {"notes": ["None of the figures below is given as a value, since its spins lie on molecules or small clusters, whose atoms turn together, and the model takes each atom for a spin of its own.", "In this calculation it is an insulator, with a gap of 0.35 eV. That is judged on a k-mesh, between whose points so narrow a gap may close. Its spins are Zn 0.46 and F3 0.13 μB, with what they induce around them.", "The chief couplings in meV, each with the first atom's number of such neighbours and how their spins lie: Zn–F3 +76.1 (4 at 1.87 Å, parallel); F3–F3 +9.0 (2 at 2.65 Å, parallel), +2.4 (1 at 2.85 Å, opposed), +0.08 (1 at 3.22 Å, opposed), +8.8 (1 at 3.74 Å, parallel); Zn–Zn −0.21 (2 at 3.94 Å, opposed).", "All of one atom's couplings add up to: Zn +312, F3 +102 meV. In such a sum each counts as positive where it favours this order. The model fades them out between 7 and 14 Å, and each sum is of the faded ones, though the chief couplings are given whole. In the model, parallel spins lie 1.00 meV per spin above this order, with the structure held.", "In the model this order is stable against every small turn, so no spiral, canting or other order lies lower.", "In a classical Monte Carlo (UppASD) it is disordered even at a twenty-fifth of the 654 K of mean field, so no ordering temperature or magnons are given. Its couplings of over a twentieth of the strongest join the spins only into small groups. The Curie–Weiss temperature is +502 K for these classical spins.", "With the same couplings, quantum spins that all had one S would have mean-field and Curie–Weiss temperatures (S + 1)/S times as large as these classical ones. But the model's moments differ in size, and if the real spins do too, no such factor holds."]}, "run_times": {"this_property": ["r²SCAN single point (18 atoms, 4×4×4 k-mesh, spin-polarised, light settings): 9 s on 16 vCPUs (Intel Xeon).", "r²SCAN single point with exchange couplings (18 atoms, 108 k-points, spin-polarised): 21 min on 16 vCPUs (Intel Xeon).", "UppASD, classical Heisenberg Monte Carlo temperature scan with the model's ground state and spin waves (10 spins and 1,842 couplings per cell, supercells of some thousands of spins): 8 s on 16 vCPUs (Intel Xeon).", "Together these used 5.8 vCPU-hours."]}}